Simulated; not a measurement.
{"material": "amorphous SiO₂/largely crystalline HfO₂ with an oxide layer of 75% Al and 25% Ga", "family": "dipole layers between amorphous silica and largely crystalline hafnia", "design": {"dopant": "Ga", "codopant": "Al", "share": 75}, "added_cations_1e14_per_cm2": {"Al": 5.44, "Ga": 1.81}, "method": "Learned potentials made this structure. NEP89 quenched the two films, and PET-MAD relaxed them, and then, with every mass set to 25 u, melted the middle of the stack at 5000 K, held it at 3200 K for 4.5 ps, cooled it to 1400 K in 9 ps and then to 100 K, and relaxed it. r²SCAN at 500 eV (PAW, Γ point, dipole correction) then relaxed it for up to 12 steps, towards 0.12 eV/Å. Atoms tagged 0 stayed where the potentials put them, and those tagged 2 moved as one body. The undoped stacks' and crystalline oxides' values were calculated beforehand in the DFT code, with the same PAW files. A threshold shift is the vacuum step of a blank, which is the same stack with a layer of HfO₂, less this stack's.", "check_against_measurements": "This method missed its check: for six elements, differences between mean shifts were 0.32 V off, where 0.25 was allowed and predicting no change gives 0.44. That supports a large change's direction, and not its size. The other quantities are unchecked. Measured with Al alone, in other stacks: +40 mV for each 10¹⁴/cm² (Suarez-Segovia et al., IEEE Electron Device Letters), and +0.12 V for 0.56 nm of its oxide (Zheng et al., IEEE Transactions on Electron Devices, 2022). No measured shift was compared for Ga.", "limits": "There is no silicon channel, gate metal or fixed charge, and the layer was put at the interface by hand. The potentials have no explicit long-range electrostatics. PET-MAD's energies favour large dipoles more than r²SCAN's do, so it probably exaggerates differences between layers. The slab's free faces can set its gap. The melt's height is fixed by an assumed volume for each oxide, which the added thickness mostly repeats.", "note": "This is one small glass. Its step scatters from glass to glass by 0.6 to 1.2 V, depending on the layer, so only the mean of many is a prediction. A state's shares are as the DFT code divides it among the atoms, and another division would give other shares.", "zero_of_the_shifts": "The blank only adds HfO₂ to HfO₂, which should shift nothing, yet its vacuum step lies 0.26 ± 0.05 V from that of the stack with no layer, for an unknown cause. So the zero of these shifts is unsure by about that much, and those from the blank were mostly more negative than the measured ones.", "threshold_shift_of_all_cells_V": {"mean": 0.193, "standard_error": 0.076, "cells": 128, "mean_from_the_stack_with_no_layer": 0.458}, "r2SCAN": {"vacuum_step_hafnia_less_silica_eV": -1.454, "slab_gap_eV": 4.231, "highest_filled_state_shares": {"Si": 0.01, "O": 0.95, "Hf": 0.01, "Ga": 0.0, "Al": 0.03}, "lowest_empty_state_shares": {"Si": 0.0, "O": 0.41, "Hf": 0.59, "Ga": 0.0, "Al": 0.0}, "threshold_shift_V": -0.02, "largest_force_left_eV_per_angstrom": 0.89, "dopants": {"Al": {"effective_coordination_number": 3.83, "oxygen_bond_angstrom": 1.746, "share_of_its_oxygens_on_Si": 0.42, "share_of_its_oxygens_on_Hf": 0.42}, "Ga": {"effective_coordination_number": 3.78, "oxygen_bond_angstrom": 1.843, "share_of_its_oxygens_on_Si": 0.57, "share_of_its_oxygens_on_Hf": 0.14}}, "Si_O_Si_bridges": 41, "oxygens_on_one_Si": 14, "O_O_bonds": 0}, "structure_from_the_learned_potentials": {"cell_angstrom": [10.5, 10.5, 28.0], "elements": "Si Si O O O O O Si O O Si O O O Si O O O Si O O Si Si O O O O Si O O O O Si O Si O Si O Si O O O O O Si O Si Si Si O O Si Si O O O O O O Si O O O O O Si O Si Si O Si O O O O Hf O Hf Hf Hf O O O O O O Hf Hf Hf O O O Hf Hf Hf O O O O O Hf O O O O Hf Hf O O Hf O Hf O O O Hf Hf O O O Hf Hf O O Hf O Hf Hf O Hf O Hf O O O O O O O O O O O O Ga Al O O Al O O Al O O O O O Al O O O Ga Al Al", "tags": "00011101010000001100100100011011000111101101111110000000010110110001011022212212211211211212211211212222111122221212121212111122212211111111222211111111111111111111", "positions_angstrom": [[7.484, 8.54, 5.993], [7.099, 0.85, 5.982], [1.597, 6.34, 5.651], [6.097, 8.866, 11.384], [0.98, 6.558, 10.24], [8.354, 10.322, 11.411], [4.735, 9.194, 8.66], [1.416, 7.926, 11.007], [6.748, 2.186, 5.115], [10.351, 1.422, 10.94], [2.865, 2.581, 6.118], [6.34, 3.605, 7.226], [8.898, 7.745, 6.04], [1.711, 3.65, 5.681], [1.023, 4.974, 6.292], [5.766, 0.5, 6.882], [0.466, 5.448, 14.113], [4.965, 6.148, 11.275], [5.43, 6.338, 5.757], [4.28, 2.982, 5.478], [6.2, 4.013, 11.985], [6.027, 9.98, 8.132], [9.657, 0.68, 7.812], [8.614, 5.013, 13.259], [5.428, 6.012, 7.372], [2.886, 7.628, 7.608], [1.308, 4.886, 7.894], [1.918, 6.048, 13.641], [10.198, 4.338, 9.811], [9.919, 5.189, 6.101], [6.666, 0.166, 9.45], [10.279, 0.596, 14.727], [6.574, 5.019, 8.009], [10.076, 2.051, 8.606], [5.82, 3.424, 5.685], [1.784, 2.893, 9.984], [6.771, 10.253, 11.027], [6.22, 4.214, 14.441], [9.833, 4.312, 13.985], [6.456, 7.503, 5.327], [3.783, 1.258, 10.057], [10.315, 2.999, 13.189], [7.07, 8.876, 7.541], [3.417, 10.422, 12.5], [5.363, 4.706, 10.703], [6.543, 4.871, 9.589], [5.497, 4.571, 15.815], [4.108, 1.085, 11.655], [9.813, 10.371, 10.656], [3.097, 2.569, 7.718], [2.08, 8.963, 5.522], [1.762, 10.338, 6.352], [2.645, 7.499, 6.003], [8.332, 1.097, 7.002], [2.472, 10.2, 7.796], [7.482, 9.965, 5.182], [10.321, 6.966, 8.051], [2.576, 8.607, 10.043], [4.007, 6.961, 5.314], [0.418, 5.664, 9.043], [3.886, 2.516, 12.353], [2.395, 1.121, 5.597], [9.575, 10.124, 9.047], [4.226, 3.854, 9.896], [0.201, 0.15, 6.682], [9.241, 6.435, 6.93], [7.943, 5.784, 7.622], [0.188, 2.73, 9.918], [3.154, 8.936, 8.53], [0.283, 9.136, 11.168], [3.243, 2.661, 9.357], [5.884, 4.93, 5.029], [5.605, 4.333, 20.954], [5.607, 7.834, 20.948], [8.133, 0.84, 21.149], [0.37, 7.688, 18.824], [8.13, 7.838, 21.146], [4.349, 0.834, 22.532], [5.438, 0.916, 18.834], [9.598, 4.336, 22.544], [2.879, 7.83, 21.139], [4.316, 5.944, 18.496], [4.188, 2.824, 18.744], [0.358, 0.846, 20.95], [1.777, 7.777, 17.4], [1.592, 6.11, 19.448], [4.35, 4.332, 22.537], [8.219, 2.757, 17.008], [2.881, 9.537, 17.457], [5.638, 2.586, 22.912], [5.258, 6.153, 15.872], [0.354, 4.334, 20.961], [9.599, 7.837, 22.532], [6.032, 8.032, 15.242], [0.361, 4.576, 18.806], [3.199, 2.58, 22.966], [1.559, 9.675, 19.236], [9.25, 3.471, 18.41], [0.39, 9.588, 22.895], [7.63, 1.726, 13.881], [1.767, 9.584, 21.427], [0.356, 7.832, 20.95], [2.883, 0.837, 21.141], [3.2, 9.582, 22.953], [9.786, 6.175, 18.315], [0.186, 0.682, 18.78], [5.61, 4.379, 18.923], [6.483, 4.019, 17.022], [8.449, 6.092, 22.965], [9.602, 0.838, 22.535], [5.609, 0.844, 20.952], [1.763, 2.584, 21.44], [1.451, 0.777, 17.184], [5.638, 9.585, 22.899], [4.062, 0.906, 17.109], [7.015, 6.086, 21.437], [2.692, 2.69, 17.364], [8.13, 4.337, 21.158], [1.776, 4.524, 17.332], [3.2, 6.087, 22.963], [5.414, 7.718, 18.76], [7.017, 9.588, 21.436], [1.356, 2.507, 19.1], [7.709, 9.119, 15.457], [7.937, 9.698, 17.325], [6.724, 2.555, 19.29], [4.347, 7.831, 22.527], [1.762, 6.081, 21.44], [8.451, 9.587, 22.964], [3.126, 6.242, 16.75], [0.389, 6.088, 22.911], [7.014, 2.588, 21.442], [4.298, 9.59, 18.943], [9.124, 1.015, 17.509], [6.85, 9.855, 19.187], [4.893, 2.115, 14.6], [6.681, 6.07, 19.375], [2.484, 9.874, 15.26], [9.637, 9.279, 18.396], [4.43, 8.021, 13.612], [8.451, 2.586, 22.971], [5.638, 6.085, 22.904], [0.39, 2.584, 22.914], [2.879, 4.333, 21.154], [3.233, 3.114, 13.979], [5.284, 0.914, 15.784], [1.815, 7.272, 12.48], [2.198, 2.288, 15.268], [5.418, 7.526, 12.254], [6.626, 0.999, 16.981], [2.875, 4.778, 13.315], [6.957, 5.219, 13.202], [6.732, 7.993, 17.345], [4.214, 8.093, 16.894], [6.608, 6.904, 13.47], [5.163, 9.899, 14.983], [3.974, 4.095, 16.194], [3.676, 9.532, 13.987], [5.818, 0.949, 11.795], [9.247, 3.473, 15.405], [2.474, 6.71, 15.0], [6.132, 2.451, 13.199], [1.341, 0.719, 15.343], [9.337, 1.79, 13.982]]}, "structure_after_r2SCAN": {"cell_angstrom": [10.5, 10.5, 28.0], "elements": "Si Si O O O O O Si O O Si O O O Si O O O Si O O Si Si O O O O Si O O O O Si O Si O Si O Si O O O O O Si O Si Si Si O O Si Si O O O O O O Si O O O O O Si O Si Si O Si O O O O Hf O Hf Hf Hf O O O O O O Hf Hf Hf O O O Hf Hf Hf O O O O O Hf O O O O Hf Hf O O Hf O Hf O O O Hf Hf O O O Hf Hf O O Hf O Hf Hf O Hf O Hf O O O O O O O O O O O O Ga Al O O Al O O Al O O O O O Al O O O Ga Al Al", "tags": "00011101010000001100100100011011000111101101111110000000010110110001011022212212211211211212211211212222111122221212121212111122212211111111222211111111111111111111", "positions_angstrom": [[7.484, 8.54, 5.993], [7.099, 0.85, 5.982], [1.597, 6.34, 5.651], [5.964, 9.021, 11.19], [0.998, 6.588, 10.243], [8.293, 10.283, 11.386], [4.735, 9.194, 8.66], [1.415, 8.01, 10.926], [6.748, 2.186, 5.115], [10.194, 1.448, 11.01], [2.865, 2.581, 6.118], [6.34, 3.605, 7.226], [8.898, 7.745, 6.04], [1.711, 3.65, 5.681], [1.023, 4.974, 6.292], [5.766, 0.5, 6.882], [0.61, 5.757, 13.655], [4.86, 6.354, 11.026], [5.43, 6.338, 5.757], [4.28, 2.982, 5.478], [6.095, 4.245, 11.892], [6.027, 9.98, 8.132], [9.657, 0.68, 7.812], [8.741, 5.262, 12.735], [5.428, 6.012, 7.372], [2.886, 7.628, 7.608], [1.308, 4.886, 7.894], [2.107, 6.316, 13.431], [10.16, 4.395, 9.744], [9.919, 5.189, 6.101], [6.704, 0.273, 9.363], [10.63, 0.935, 13.943], [6.574, 5.019, 8.009], [10.076, 2.051, 8.606], [5.82, 3.424, 5.685], [1.749, 2.841, 9.966], [6.728, 10.365, 10.93], [6.58, 4.593, 14.31], [9.977, 4.628, 13.52], [6.456, 7.503, 5.327], [3.866, 1.33, 9.9], [10.555, 3.408, 12.63], [7.07, 8.876, 7.541], [3.469, 10.497, 12.272], [5.256, 4.876, 10.587], [6.536, 4.91, 9.577], [5.706, 5.083, 15.548], [4.11, 1.212, 11.509], [9.723, 10.316, 10.625], [3.097, 2.569, 7.718], [2.08, 8.963, 5.522], [1.762, 10.338, 6.352], [2.645, 7.499, 6.003], [8.332, 1.097, 7.002], [2.472, 10.2, 7.796], [7.482, 9.965, 5.182], [10.321, 6.966, 8.051], [2.54, 8.703, 9.996], [4.007, 6.961, 5.314], [0.436, 5.708, 9.027], [3.651, 2.612, 12.075], [2.395, 1.121, 5.597], [9.526, 10.118, 9.031], [4.142, 3.99, 9.797], [0.201, 0.15, 6.682], [9.241, 6.435, 6.93], [7.943, 5.784, 7.622], [0.166, 2.826, 9.891], [3.154, 8.936, 8.53], [0.23, 9.151, 11.111], [3.226, 2.722, 9.324], [5.884, 4.93, 5.029], [5.678, 4.959, 20.5], [5.68, 8.46, 20.494], [8.205, 1.466, 20.694], [0.278, 8.275, 18.405], [8.202, 8.464, 20.691], [4.421, 1.459, 22.077], [5.545, 1.498, 18.426], [9.671, 4.962, 22.089], [2.951, 8.456, 20.684], [4.358, 6.446, 18.175], [4.314, 3.333, 18.369], [0.431, 1.472, 20.496], [1.625, 8.44, 16.962], [1.686, 6.734, 18.922], [4.423, 4.957, 22.083], [8.399, 3.278, 16.429], [2.907, 10.133, 17.172], [5.711, 3.211, 22.457], [5.449, 6.645, 15.629], [0.427, 4.96, 20.506], [9.671, 8.462, 22.078], [6.251, 8.403, 14.845], [0.419, 5.096, 18.379], [3.272, 3.205, 22.512], [1.569, 10.332, 18.81], [9.536, 3.694, 17.954], [0.463, 10.214, 22.44], [8.053, 2.157, 13.196], [1.84, 10.21, 20.973], [0.429, 8.458, 20.496], [2.955, 1.462, 20.687], [3.272, 10.207, 22.498], [9.755, 6.668, 18.021], [0.192, 1.383, 18.282], [5.698, 4.932, 18.49], [6.742, 4.58, 16.75], [8.522, 6.717, 22.511], [9.675, 1.463, 22.081], [5.682, 1.47, 20.498], [1.836, 3.21, 20.986], [1.492, 1.364, 16.747], [5.711, 10.21, 22.445], [4.144, 1.408, 16.713], [7.087, 6.712, 20.983], [2.845, 3.21, 16.966], [8.203, 4.963, 20.703], [1.848, 5.008, 16.926], [3.273, 6.712, 22.509], [5.45, 8.278, 18.355], [7.09, 10.214, 20.981], [1.527, 3.075, 18.725], [7.914, 9.529, 15.01], [8.007, 10.274, 16.842], [6.827, 3.128, 18.902], [4.42, 8.457, 22.073], [1.835, 6.707, 20.985], [8.524, 10.213, 22.509], [2.929, 6.851, 16.701], [0.462, 6.714, 22.457], [7.087, 3.213, 20.988], [4.369, 10.209, 18.614], [9.261, 1.487, 16.777], [6.957, 10.466, 18.749], [5.117, 2.475, 14.134], [6.748, 6.684, 18.924], [2.578, 10.314, 14.996], [9.637, 9.904, 18.039], [4.522, 8.24, 13.467], [8.524, 3.212, 22.517], [5.711, 6.711, 22.449], [0.463, 3.209, 22.46], [2.952, 4.958, 20.7], [3.475, 3.485, 13.652], [5.339, 1.32, 15.39], [2.02, 7.577, 12.354], [2.364, 2.738, 14.895], [5.363, 7.664, 12.055], [6.725, 1.54, 16.494], [3.152, 5.145, 13.028], [7.121, 5.47, 12.929], [6.717, 8.638, 16.908], [4.116, 8.566, 16.74], [6.717, 7.14, 13.11], [5.251, 10.243, 14.692], [4.268, 4.4, 15.877], [3.737, 9.739, 13.806], [5.844, 1.12, 11.656], [9.478, 4.082, 15.016], [2.563, 6.969, 14.818], [6.418, 2.635, 12.809], [1.466, 1.192, 14.896], [9.742, 1.884, 12.84]]}, "run_times": ["melt and quench of 2 cells with the learned potential PET-MAD, 64 runs (164 atoms): 2,020 to 6,448 s each on 4 vCPUs (AMD EPYC, Intel Xeon).", "r²SCAN relaxation, 128 runs (164 atoms): 102 to 666 s each on 16 vCPUs (AMD EPYC, Intel Xeon).", "HSE06 single point, 4 runs (164 atoms): 408 to 1,128 s each on 16 vCPUs (AMD EPYC, Intel Xeon)."]}